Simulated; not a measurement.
{"material": "Fm-3m Au(100) on Pmmn Cu₃Sn(001)", "family": "joints between two conductors", "design": {"substrate": "Cu3Sn", "film": "Au", "fit": 1}, "method": "One abrupt interface between two stoichiometric slabs in vacuum, at 0 K, with the film strained to the substrate. Indices are on the axes of each space group's standard setting. Each crystal was relaxed beforehand in r²SCAN+rVV10 in VASP. The learned potential PET-MAD ranked its faces and endings, and with D3 chose the arrangement, and but for magnetic metals and some other magnets set the film's thinning and inner displacements and each slab's far face, which DFT holds as they are. r²SCAN+rVV10 in our DFT code (PAW, 480 eV, dipole correction) relaxed up to 6 Å on each side of the interface, and the same atoms of each slab alone, for up to three pairs of endings. The values are those of the pair with the highest work of separation less the cost of its two cuts, which is the potential's less what the bare slabs gain in DFT.", "check_against_measurements": {"summary": "The works were compared with published values for 30 pairs. The 6 pairs of solid elements, whose values rest on estimated surface energies, were 0.27 J/m² off (root mean square), but the 24 of a metal on a carbide, nitride or boride, mostly measured as liquid drops and then raised by 28% (the median by which the solid metals' calculated surface energies exceed their liquids' measured surface tensions), were 1.3 J/m² too high on average, and their differences hardly beat predicting none (1.15 against 1.26 J/m²). The work functions of 41 faces, nearly all of elements, were 0.31 eV off, and 0.11 eV too low on average. Works between other compounds, and the distance, are unchecked. About a fifth of the library was added after this comparison: most of its magnets, ordered alloys and semimetals, every crystal of over 24 atoms, and those with Pr, Nd or a noble gas.", "properties": {"work of separation": {"bar": "missed, with an error in a change of 1.18 J/m², against a bar of 0.45 and 1.44 for predicting no change", "least_change_taken_as_resolved": "1.45 J/m²"}, "contact potential": {"bar": "missed, with an error in a change of 0.41 eV, against a bar of 0.30 and 0.82 for predicting no change", "least_change_taken_as_resolved": "0.45 eV"}}}, "warnings": ["Nothing tests how far the two crystals would react in time, or whether this interface could be grown. Other faces, endings or oxygen contents can give very different values."], "substrate": {"formula": "Cu3Sn", "space_group": "Pmmn", "lattice_lengths_A": [4.282, 5.459, 4.757], "face": "(001)", "cells_in_the_ending": 1, "outer_planes_before_relaxing": "CuSn, Cu₂ at 0.9 Å, Cu₂ at 2.4 Å", "on_the_relaxed_bare_face": "each element's outermost atom lies at a depth of 0.0 Å for Sn and 0.5 Å for Cu", "bare_work_function_eV": 4.64}, "film": {"formula": "Au", "space_group": "Fm-3m", "lattice_lengths_A": [4.112, 4.112, 4.112], "face": "(100)", "cells_in_the_ending": 1, "outer_planes_before_relaxing": "Au, Au at 2.1 Å", "note": "The lattice lengths are the unstrained crystal's, and the bare levels the strained film's.", "bare_work_function_eV": 5.22}, "fit": "8 cells of Au(100) on 3 of Cu₃Sn(001), with [001] along [100], in 70.1 Å² and 120 atoms; the film is strained by +4.1% and −0.4% in the plane and −3.3% along its normal", "values": {"work_of_separation_J_per_m2": 2.2, "shortest_distance_across_A": 2.54, "contact_potential_eV": 0.59}, "standard_errors": {}, "definitions": {"work_of_separation_J_per_m2": "The energy to part the interface into two relaxed slabs, with the film still strained.", "shortest_distance_across_A": "The shortest distance between an atom of the substrate and one of the film.", "contact_potential_eV": "The film's work function less the substrate's, on the bare faces that join."}, "search": ["the learned potential PET-MAD, with D3's dispersion, relaxed 32 placings, and has a work of separation of 2.24 J/m² for this one", "Cu₃Sn ends, before relaxing and in one cell of its face, in CuSn, Cu₂ at 0.9 Å, Cu₂ at 2.4 Å"], "other_endings": [], "bonding": "shortest distance across 2.54 Å (Au–Cu, the film's atom first); contacts within 1.17 times their covalent radii and 0.7 Å of both atoms' shortest: Au–Cu 15.7 per nm² at 2.54–2.80 Å, Au–Sn 10.0 per nm² at 2.63–2.95 Å", "structure": {"cell_A": [[4.282, 0.0, 0.0], [0.0, 16.378, 0.0], [0.0, 0.0, 38.4]], "symbols": "Sn Cu Cu Cu Cu Cu Cu Sn Sn Cu Cu Cu Cu Cu Cu Sn Sn Cu Cu Cu Cu Cu Cu Sn Sn Cu Cu Cu Cu Cu Cu Sn Sn Cu Cu Cu Cu Cu Cu Sn Sn Cu Cu Cu Cu Cu Cu Sn Sn Cu Cu Cu Cu Cu Cu Sn Sn Cu Cu Cu Cu Cu Cu Sn Sn Cu Cu Cu Cu Cu Cu Sn Au Au Au Au Au Au Au Au Au Au Au Au Au Au Au Au Au Au Au Au Au Au Au Au Au Au Au Au Au Au Au Au Au Au Au Au Au Au Au Au Au Au Au Au Au Au Au Au", "substrate_atoms": 72, "positions_from_the_learned_potential_A": [[2.14, 0.0, 6.86], [2.14, 2.73, 7.26], [4.28, 4.07, 7.78], [0.0, 1.39, 7.78], [2.14, 4.15, 9.3], [2.14, 1.31, 9.3], [4.28, 0.0, 9.93], [0.0, 2.73, 10.16], [2.14, 0.0, 11.66], [2.14, 2.73, 11.85], [0.0, 4.08, 12.54], [0.0, 1.38, 12.54], [2.14, 4.11, 14.03], [2.14, 1.35, 14.03], [0.0, 0.0, 14.71], [0.0, 2.73, 14.88], [2.15, 16.37, 16.4], [2.14, 2.73, 16.66], [4.27, 4.11, 17.18], [4.28, 1.35, 17.19], [2.17, 4.18, 18.81], [2.17, 1.27, 18.82], [0.01, 16.34, 19.29], [0.09, 2.73, 19.43], [2.14, 5.46, 6.86], [2.14, 8.19, 7.26], [4.28, 9.53, 7.78], [0.0, 6.85, 7.78], [2.14, 9.61, 9.3], [2.14, 6.77, 9.3], [4.28, 5.46, 9.93], [0.0, 8.19, 10.16], [2.14, 5.46, 11.66], [2.14, 8.19, 11.85], [0.0, 9.54, 12.54], [0.0, 6.84, 12.54], [2.14, 9.57, 14.03], [2.14, 6.81, 14.03], [0.0, 5.45, 14.71], [0.0, 8.18, 14.85], [2.15, 5.47, 16.4], [2.14, 8.18, 16.6], [4.27, 9.51, 17.16], [0.02, 6.85, 17.21], [2.16, 9.6, 18.76], [2.14, 6.78, 18.79], [0.01, 5.49, 19.29], [4.25, 8.24, 19.53], [2.14, 10.92, 6.86], [2.14, 13.65, 7.26], [4.28, 14.99, 7.78], [0.0, 12.31, 7.78], [2.14, 15.07, 9.3], [2.14, 12.23, 9.3], [4.28, 10.92, 9.93], [0.0, 13.65, 10.16], [2.14, 10.92, 11.66], [2.14, 13.65, 11.85], [0.0, 15.0, 12.54], [0.0, 12.3, 12.54], [2.14, 15.03, 14.03], [2.14, 12.27, 14.03], [4.28, 10.92, 14.71], [0.0, 13.66, 14.85], [2.13, 10.92, 16.4], [2.15, 13.66, 16.59], [0.02, 14.98, 17.21], [4.27, 12.32, 17.15], [2.14, 15.06, 18.79], [2.16, 12.24, 18.74], [0.04, 10.92, 19.2], [4.26, 13.6, 19.52], [1.27, 14.97, 31.54], [3.41, 14.97, 29.58], [1.27, 14.97, 27.57], [3.42, 14.95, 25.56], [1.23, 14.96, 23.45], [3.21, 15.18, 21.44], [1.27, 2.68, 31.54], [3.41, 2.68, 29.58], [1.27, 2.69, 27.57], [3.37, 2.69, 25.58], [1.16, 2.69, 23.66], [3.19, 2.68, 21.78], [3.41, 0.63, 31.54], [1.27, 0.63, 29.58], [3.42, 0.64, 27.57], [1.24, 0.61, 25.57], [3.36, 0.58, 23.61], [1.17, 0.74, 21.45], [1.27, 6.78, 31.54], [3.41, 6.78, 29.58], [1.27, 6.78, 27.57], [3.42, 6.8, 25.56], [1.24, 6.79, 23.46], [3.23, 6.6, 21.45], [3.41, 4.73, 31.54], [1.27, 4.73, 29.58], [3.42, 4.73, 27.57], [1.25, 4.77, 25.57], [3.36, 4.79, 23.6], [1.2, 4.65, 21.43], [1.27, 10.87, 31.54], [3.41, 10.87, 29.58], [1.27, 10.88, 27.57], [3.49, 10.88, 25.56], [1.46, 10.88, 23.62], [3.74, 10.87, 21.66], [3.41, 8.82, 31.54], [1.27, 8.82, 29.58], [3.42, 8.83, 27.57], [1.31, 8.81, 25.55], [3.52, 8.77, 23.55], [1.65, 9.01, 21.45], [3.41, 12.92, 31.54], [1.27, 12.92, 29.58], [3.42, 12.92, 27.57], [1.3, 12.94, 25.55], [3.51, 12.99, 23.53], [1.66, 12.73, 21.42]], "relaxed_positions_A": [[2.14, 0.0, 6.86], [2.14, 2.73, 7.26], [4.28, 4.07, 7.78], [0.0, 1.39, 7.78], [2.14, 4.15, 9.3], [2.14, 1.31, 9.3], [4.28, 0.0, 9.93], [0.0, 2.73, 10.16], [2.14, 0.0, 11.66], [2.14, 2.73, 11.85], [0.0, 4.08, 12.54], [0.0, 1.38, 12.54], [2.14, 4.11, 14.03], [2.14, 1.35, 14.03], [0.0, 0.0, 14.69], [-0.0, 2.73, 14.91], [2.15, 16.37, 16.42], [2.14, 2.73, 16.68], [4.28, 4.1, 17.23], [4.28, 1.35, 17.23], [2.16, 4.16, 18.83], [2.16, 1.28, 18.84], [-0.01, 16.34, 19.32], [0.06, 2.72, 19.5], [2.14, 5.46, 6.86], [2.14, 8.19, 7.26], [4.28, 9.53, 7.78], [0.0, 6.85, 7.78], [2.14, 9.61, 9.3], [2.14, 6.77, 9.3], [4.28, 5.46, 9.93], [0.0, 8.19, 10.16], [2.14, 5.46, 11.66], [2.14, 8.19, 11.85], [0.0, 9.54, 12.54], [0.0, 6.84, 12.54], [2.14, 9.57, 14.03], [2.14, 6.81, 14.03], [0.0, 5.45, 14.69], [0.0, 8.18, 14.89], [2.15, 5.46, 16.42], [2.14, 8.18, 16.62], [4.28, 9.53, 17.23], [0.01, 6.86, 17.25], [2.17, 9.6, 18.77], [2.13, 6.76, 18.83], [-0.0, 5.48, 19.32], [4.26, 8.22, 19.57], [2.14, 10.92, 6.86], [2.14, 13.65, 7.26], [4.28, 14.99, 7.78], [0.0, 12.31, 7.78], [2.14, 15.07, 9.3], [2.14, 12.23, 9.3], [4.28, 10.92, 9.93], [0.0, 13.65, 10.16], [2.14, 10.92, 11.66], [2.14, 13.65, 11.85], [0.0, 15.0, 12.54], [0.0, 12.3, 12.54], [2.14, 15.03, 14.03], [2.14, 12.27, 14.03], [4.28, 10.92, 14.7], [0.0, 13.65, 14.89], [2.13, 10.91, 16.41], [2.14, 13.65, 16.61], [0.01, 14.97, 17.25], [4.28, 12.3, 17.22], [2.13, 15.07, 18.82], [2.18, 12.23, 18.76], [0.06, 10.92, 19.28], [4.27, 13.61, 19.57], [1.26, 14.97, 31.54], [3.4, 14.97, 29.58], [1.27, 14.98, 27.57], [3.4, 14.96, 25.59], [1.18, 14.97, 23.4], [3.14, 15.19, 21.42], [1.26, 2.69, 31.54], [3.4, 2.69, 29.58], [1.27, 2.7, 27.57], [3.35, 2.7, 25.59], [1.15, 2.7, 23.69], [3.23, 2.69, 21.88], [3.4, 0.64, 31.54], [1.26, 0.64, 29.58], [3.41, 0.65, 27.57], [1.24, 0.6, 25.57], [3.35, 0.55, 23.62], [1.21, 0.8, 21.43], [1.26, 6.79, 31.54], [3.4, 6.79, 29.58], [1.27, 6.79, 27.57], [3.4, 6.81, 25.59], [1.19, 6.81, 23.4], [3.16, 6.6, 21.42], [3.4, 4.74, 31.54], [1.26, 4.74, 29.58], [3.41, 4.74, 27.57], [1.24, 4.79, 25.57], [3.35, 4.84, 23.61], [1.22, 4.61, 21.42], [1.26, 10.88, 31.54], [3.4, 10.88, 29.58], [1.27, 10.89, 27.57], [3.51, 10.89, 25.58], [1.5, 10.89, 23.67], [3.8, 10.88, 21.76], [3.4, 8.83, 31.54], [1.26, 8.83, 29.58], [3.41, 8.84, 27.57], [1.29, 8.8, 25.55], [3.48, 8.73, 23.56], [1.7, 9.11, 21.4], [3.4, 12.93, 31.54], [1.26, 12.93, 29.58], [3.41, 12.93, 27.57], [1.29, 12.97, 25.55], [3.47, 13.04, 23.55], [1.7, 12.65, 21.38]], "largest_force_eV_per_A": 0.021}, "run_times": ["structure search with the learned potential PET-MAD and D3 (120 atoms): 164 s on 16 vCPUs (AMD EPYC).", "r²SCAN+rVV10 relaxation of a slab in our DFT code, 3 runs (48 to 120 atoms): 234 to 439 s each on 16 vCPUs (AMD EPYC, Intel Xeon).", "r²SCAN+rVV10 single point of a slab in our DFT code, 3 runs (48 to 120 atoms): 48 to 531 s each on 16 vCPUs (AMD EPYC, Intel Xeon)."]}